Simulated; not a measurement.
{"formula": "BaRhTeO6", "space_group": "P312", "property": "refractive index and optical absorption", "method": {"name": "r²SCAN by independent particles, moved to HSE06's gap, without excitons, local fields, phonons or spin–orbit coupling", "program": "dft", "known_error": "We have no test on magnets, and in our tests on 54 other crystals with direct gaps over 1.2 eV, it missed the refractive index measured below the gap by 3% on average."}, "notes": ["Spin–orbit coupling, which is left out, may change the gap and this spectrum.", "The onsets share the error of HSE06's gap. In our one test on a magnet of a 4d or 5d metal HSE06's gap was about 2 eV wider than the measured one, and in 44 magnetic insulators of 3d metals it missed by 0.7 eV on average.", "The remaining notes are on the crystal's structure and ground state.", "The magnetic orders were compared without spin–orbit coupling, which is strong on Rh, and can change which is lowest.", "r²SCAN can choose the wrong magnetic order, or give one to a crystal that really has none."], "caution": "Some of these results are doubtful; see the notes after them.", "values": {"refractive_index_at_long_wavelengths": 2.07, "electronic_permittivity": 4.27, "refractive_index_at_589_nm": 2.48, "refractive_index_at_589_nm_by_polarisation": {"across c": 2.66, "along c": 2.07}, "birefringence_at_long_wavelengths": 0.181, "birefringence_at_589_nm": 0.708, "abbe_number": null, "onset_of_direct_absorption_at_1_per_μm_eV": 2.1, "onset_above_band_gap_eV": 0.0, "onset_of_direct_absorption_at_10_per_μm_eV": 2.37, "direct_absorption_at_589_nm_per_μm": 1.6, "efficiency_of_an_ideal_solar_cell_0.5_μm_thick_by_direct_absorption_percent": 18.2}, "structure": {"cell": {"a": 5.238, "c": 5.807}, "sites": [["Ba", "1a", 0, 0, 0], ["Rh", "1d", "1/3", "2/3", 0.5], ["Te", "1f", "2/3", "1/3", 0.5], ["O", "6l", 0.3844, 0.0073, 0.6891]], "relaxed_in": "r²SCAN", "starting_structure": "a calculated one from the Alexandria database"}, "ground_state": {"method": "r²SCAN", "program": "dft", "energy_above_hull_meV_per_atom": 7, "magnetic_order": "antiferromagnetic", "kind_of_order_is_decided_in_this_method": false}, "notes_on_the_results": {"notes": ["Every transition is moved up by 1.47 eV, which makes the least direct gap 2.10 eV, as in HSE06. That is also its band gap.", "The transition across r²SCAN's least direct gap is forbidden or nearly so: its Kane energy 2|p|²/m is under 0.01 eV. No transition at that point up to 3.0 eV higher has a mean Kane energy of 1 eV.", "The polarisations' onsets lie close together: their spread, from where one reaches 1 per μm to where all do, is 0.05 eV.", "Up to 9 eV, the mean ε₂, smoothed, has peaks of 1.3 at 2.4 eV, 2.0 at 4.2 eV and 5.2 at 6.4 eV.", "Light of 589 nm lies above the direct gap, so the index there is the real part of a complex one, which we haven't tested and which can change fast with the wavelength. The mean index doesn't rise from 656 nm to 486, where it is 2.21 and 1.96, so it has no Abbe number.", "Sunlight (AM1.5G) offers 12.4 mA/cm² above the band gap of 2.10 eV, of which a film 500 nm thick on a mirror, with no reflection at its front, absorbs 11.0. With only the radiative loss of a perfect absorber with that gap, a film's efficiency would be 18.2%. That is as uncertain as the absorption near the edge.", "The shift exceeds the gap that it corrects, so the strength of the absorption near the edge is uncertain. Where that absorption is strong, the index is uncertain too, even at long wavelengths. In a magnet one shift for all transitions is crude, and those within an ion's own shell, which colour many such crystals, are missing. Its magnetic order, with its orbitals, has less symmetry than the given structure, and so adds to any difference between polarisations. Domains, or warmth, would average that part out. If p, d or f levels of Te form a band edge, spin–orbit coupling mixes them, which can brighten a weak or forbidden transition, though not one that parity forbids.", "The order of its spins splits polarisations that the given structure makes alike, so the spread of the onsets is unsure, and the birefringence may owe something to that order.", "The remaining notes are on the crystal's structure and ground state.", "The magnetic order is undecided, since the lowest states are too close to rank with confidence.", "The gap depends on the order: in r²SCAN and on the same k-points, another state, with a net moment of 1.0 μB per formula unit, has a gap that is 0.19 eV narrower.", "In its magnetic order, a distortion strains the crystal by up to 0.8% and shifts atoms by up to 0.07 Å, which is averaged out in the structure that is given.", "Without a U, the gap in r²SCAN of a compound with moments on an open d shell can be several times too narrow."]}, "run_times": {"this_property": ["HSE06 single point with band energies (36 atoms, 16 k-points, bands at 5 k-points, spin-polarised): 2.8 min on 32 vCPUs (AMD EPYC).", "r²SCAN single point with independent-particle optics, 2 runs (36 atoms, 75 k-points, spin-polarised): 2.4 min (1 k-point for the optics, 87 empty bands) and 56 min (155 empty bands) on 16 vCPUs.", "Together these used 17 vCPU-hours."]}}